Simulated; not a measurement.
{"material": "Tl on AlSb(110)", "family": "semiconductors under one contact", "design": {"semiconductor": "AlSb", "face": "(110)", "contact": "Tl"}, "name": "Tl on AlSb(110)", "semiconductor": "AlSb", "semiconductor_face": "(110)", "contact": "Tl", "contact_structure": "hcp", "contact_space_group": "P6_3/mmc", "spin": "none, so any magnetic order is left out", "terminating_element": null, "segregated_element": null, "method": "Periodic cells of alternating semiconductor and contact, each with two interfaces and its own orientation of the contact, which takes the strain. The learned potential PET-MAD chose each cell's endings and arrangement. Our DFT code then relaxed all but the semiconductor's middle in r²SCAN (PAW, 480 eV). A barrier joins r²SCAN's Fermi level to the bulk's HSE06 band edges through the electrostatic potential in that middle, with spin–orbit coupling in the valence edge. It and the interface energy are means of the cell's two interfaces. The interface energy is against the bulk semiconductor and the strained contact, whose strain energy is the learned potential's, at the chemical potentials given, and against the pure element for any added atoms. A relaxation has settled once its forces are under 0.12 eV/Å and the next step promises under 0.03 eV, or once they are under 0.35 eV/Å and two steps have gained under 0.03 eV.", "check_against_measurements": {"summary": "The calculated electron barriers were compared with 84 published values, for cleanly laid metals and a few silicides on 16 semiconductors, and their difference between two semiconductors under one contact was 0.42 eV off (root mean square), or 0.38 eV without two partly finished cases. Diamond, SiC, GaN and ZnO were then set aside, as their barriers had been 0.6 to 1.2 eV off in separate checks of changing the contact, and on the other eleven it was 0.30 eV off, against 0.58 eV for predicting none, with barriers that were 0.16 eV too low on average, and nearly 0.4 eV on ZnS, ZnTe and CdTe. The difference between two contacts on one III–V crystal was worse than predicting none, and so was that between two nitrides or other such compounds on Si or Ge. On Ge, counting a later comparison, six of the seven contacts that were calculated under 0.35 eV measure 0.49 to 0.60. The ordered alloys, InAs, GaSb, AlSb, AlP, BP, BAs, BeTe, CdSe, the polar faces of CdS, compound contacts on any of these but Si and Ge, hole barriers, interface energies and the effect of changing the face are unchecked.", "properties": {"electron barrier": {"bar": "missed, with an error in a change of 0.42 eV, against a bar of 0.40 and 1.50 for predicting no change, once two partly finished cases are counted", "least_change_taken_as_resolved": "0.45 eV"}}, "failed": {"a barrier's change between two contacts on one III–V crystal": "an error in a change of 0.22 eV, against a bar of 0.40 and 0.17 for predicting no change", "a barrier's change between two nitrides or other such compounds on Si or Ge": "an error in a change of 0.36 eV, against a bar of 0.40 and 0.26 for predicting no change"}}, "notes": ["every interface is clean and at 0 K; the search lets the outer 3 to 4 Å of each crystal mix, which for a reactive metal can take up most or all of the contact, as that may be only 11 Å thick", "the search is short and can miss the lowest arrangement, and the barriers have no image lowering or band bending", "the k-mesh is shifted to leave out the zone's centre, so states at a band's very edge aren't sampled; a negative barrier means that the Fermi level lies in the band, and its size is rough", "VASP supplied the band edges' small steps from the k-mesh to the true extrema, and the spin–orbit shift"], "caution": "Some of these results are doubtful; see the notes after them.", "electron_barrier_eV": 1.17, "hole_barrier_eV": 0.41, "hse06_band_gap_eV": 1.57, "interface_energy_J_per_m2": 0.58, "values_are": "means over the cells", "cells_without_a_result": 0, "barrier_standard_error_eV": 0.1, "barrier_standard_error_is": "from these cells' scatter", "chemical_potentials_against_the_elements_eV": {"Al": -0.27, "Sb": -0.27, "Tl": 0.0}, "cells": [{"contact_face": "(10-11)", "contact_strains_percent": [-1.1, -2.8], "area_angstrom2": 108.0, "formula": "Al47Sb52Tl50", "electron_barrier_eV": 1.27, "hole_barrier_eV": 0.31, "interface_energy_J_per_m2": 0.55, "k_mesh": [4, 4, 1], "largest_force_eV_per_angstrom": 0.035, "relaxation_settled": true, "thickest_mixed_layer_angstrom": 0.0, "contact_atoms": 50, "contact_atoms_over_3.6_angstrom_from_the_semiconductors": 30, "structure_from_the_learned_potential": {"lattice_angstrom": [[8.74, 6.18, 0.0], [-8.74, 6.18, 0.0], [1.383, -4.776, 41.681]], "species": ["Tl", "Tl", "Tl", "Tl", "Tl", "Tl", "Tl", "Tl", "Tl", "Tl", "Tl", "Tl", "Tl", "Tl", "Tl", "Sb", "Sb", "Sb", "Sb", "Al", "Al", "Al", "Sb", "Sb", "Al", "Al", "Al", "Sb", "Sb", "Sb", "Al", "Al", "Sb", "Sb", "Sb", "Al", "Al", "Al", "Sb", "Sb", "Al", "Al", "Al", "Sb", "Sb", "Al", "Al", "Al", "Al", "Sb", "Sb", "Sb", "Sb", "Al", "Al", "Al", "Al", "Sb", "Sb", "Sb", "Sb", "Al", "Al", "Al", "Al", "Sb", "Sb", "Sb", "Sb", "Al", "Al", "Al", "Al", "Sb", "Sb", "Sb", "Sb", "Al", "Al", "Al", "Al", "Sb", "Sb", "Sb", "Sb", "Al", "Al", "Al", "Al", "Sb", "Sb", "Sb", "Sb", "Al", "Sb", "Sb", "Sb", "Sb", "Al", "Al", "Al", "Sb", "Al", "Al", "Al", "Al", "Sb", "Sb", "Sb", "Al", "Sb", "Sb", "Sb", "Sb", "Tl", "Tl", "Tl", "Tl", "Tl", "Tl", "Tl", "Tl", "Tl", "Tl", "Tl", "Tl", "Tl", "Tl", "Tl", "Tl", "Tl", "Tl", "Tl", "Tl", "Tl", "Tl", "Tl", "Tl", "Tl", "Tl", "Tl", "Tl", "Tl", "Tl", "Tl", "Tl", "Tl", "Tl", "Tl"], "cartesian_positions_angstrom": [[0.045, 0.937, -18.46], [-5.189, 7.233, -18.408], [5.219, 7.251, -18.358], [-1.711, 7.317, -18.126], [1.646, 7.295, -18.094], [0.013, 4.286, -17.402], [3.343, 4.48, -17.374], [-3.308, 4.487, -17.372], [2.001, 10.582, -16.983], [-1.991, 10.602, -17.011], [1.848, 1.439, -15.666], [6.962, 7.656, -15.659], [3.408, 7.8, -15.145], [-3.361, 7.813, -15.138], [0.016, 8.247, -14.765], [0.003, 11.569, -14.678], [4.506, 4.763, -14.335], [-4.493, 4.769, -14.341], [0.01, 4.815, -14.238], [2.265, 3.486, -13.76], [-2.251, 3.502, -13.747], [0.006, 0.084, -12.112], [-2.131, 7.766, -12.128], [2.149, 7.771, -12.13], [4.299, 6.18, -12.029], [-4.286, 6.179, -12.028], [0.011, 6.19, -11.879], [-6.495, 7.742, -11.914], [6.509, 7.743, -11.916], [0.002, 10.828, -9.943], [-2.18, 9.262, -9.917], [2.183, 9.264, -9.917], [4.384, 4.639, -9.836], [-4.375, 4.637, -9.838], [0.004, 4.586, -9.761], [2.212, 3.093, -9.734], [-2.206, 3.092, -9.734], [0.001, 12.322, -7.691], [-2.178, 7.753, -7.68], [2.184, 7.755, -7.68], [4.351, 6.182, -7.651], [-4.35, 6.182, -7.652], [0.002, 6.202, -7.635], [-6.552, 7.688, -7.604], [6.558, 7.688, -7.604], [-2.185, 9.27, -5.463], [2.185, 3.09, -5.463], [2.185, 9.27, -5.463], [-2.185, 3.09, -5.463], [-4.37, 4.635, -5.463], [0.0, 10.816, -5.463], [0.0, 4.635, -5.463], [4.37, 4.635, -5.463], [0.0, 0.0, -3.278], [4.37, 6.18, -3.278], [-4.37, 6.18, -3.278], [0.0, 6.18, -3.278], [-2.185, 7.725, -3.278], [-6.555, 7.725, -3.278], [2.185, 7.725, -3.278], [6.555, 7.725, -3.278], [2.185, 3.09, -1.092], [-2.185, 3.09, -1.092], [-2.185, 9.27, -1.092], [2.185, 9.27, -1.092], [0.0, 10.816, -1.092], [4.37, 4.635, -1.092], [-4.37, 4.635, -1.092], [0.0, 4.635, -1.092], [4.37, 6.18, 1.092], [0.0, 6.18, 1.092], [0.0, 0.0, 1.092], [-4.37, 6.18, 1.092], [-6.555, 7.725, 1.092], [6.555, 7.725, 1.092], [-2.185, 7.725, 1.092], [2.185, 7.725, 1.092], [-2.185, 3.09, 3.278], [2.185, 9.27, 3.278], [2.185, 3.09, 3.278], [-2.185, 9.27, 3.278], [4.37, 4.635, 3.278], [0.0, 4.635, 3.278], [0.0, 10.816, 3.278], [-4.37, 4.635, 3.278], [0.0, 6.18, 5.463], [-4.37, 6.18, 5.463], [4.37, 6.18, 5.463], [0.0, 0.0, 5.463], [6.555, 7.725, 5.463], [2.185, 7.725, 5.463], [-6.555, 7.725, 5.463], [-2.185, 7.725, 5.463], [-2.193, 9.409, 7.491], [4.314, 4.631, 7.618], [0.047, 10.809, 7.615], [-4.35, 4.627, 7.677], [-0.024, 4.628, 7.677], [2.151, 3.055, 7.698], [2.21, 9.237, 7.697], [-2.188, 3.038, 7.72], [-2.191, 7.905, 9.63], [-4.346, 6.311, 9.777], [-0.035, 6.315, 9.775], [4.338, 6.136, 9.814], [0.021, 12.307, 9.816], [6.554, 7.669, 9.924], [2.141, 1.573, 9.933], [2.219, 7.757, 9.936], [-2.192, 9.737, 11.564], [-3.632, 5.156, 12.136], [-0.744, 5.154, 12.131], [4.238, 4.714, 12.13], [0.121, 10.891, 12.137], [4.721, 8.201, 12.637], [-0.35, 2.024, 12.632], [1.279, 8.043, 12.934], [-5.672, 8.047, 12.93], [-2.199, 7.686, 13.526], [6.552, 5.605, 14.388], [2.96, 5.516, 14.975], [-7.36, 5.537, 15.0], [-4.014, 5.461, 15.3], [-0.418, 5.455, 15.293], [-2.155, 2.602, 15.742], [1.356, 2.657, 15.921], [3.044, 8.806, 15.874], [-0.49, 9.068, 16.084], [-3.928, 9.061, 16.106], [-5.674, 6.718, 18.032], [-0.444, 0.36, 17.786], [-2.218, 6.592, 17.989], [1.292, 6.665, 17.937], [4.894, 6.514, 17.703], [3.005, 3.929, 18.829], [-0.391, 3.726, 18.723], [-2.204, 9.998, 18.843], [1.44, 10.044, 18.656], [-3.818, 3.686, 18.642], [-3.956, 7.677, 20.742], [1.308, 1.501, 20.732], [-0.396, 7.634, 20.61], [3.187, 7.582, 20.52], [-2.097, 1.371, 20.62], [4.833, 4.861, 21.606], [1.35, 4.931, 21.68], [-0.316, 10.967, 21.388], [-5.574, 4.79, 21.363], [-2.103, 4.839, 21.469]]}, "structure_relaxed_in_r2scan": {"lattice_angstrom": [[8.74, 6.18, 0.0], [-8.74, 6.18, 0.0], [1.413, -4.511, 41.561]], "species": ["Tl", "Tl", "Tl", "Tl", "Tl", "Tl", "Tl", "Tl", "Tl", "Tl", "Tl", "Tl", "Tl", "Tl", "Tl", "Sb", "Sb", "Sb", "Sb", "Al", "Al", "Al", "Sb", "Sb", "Al", "Al", "Al", "Sb", "Sb", "Sb", "Al", "Al", "Sb", "Sb", "Sb", "Al", "Al", "Al", "Sb", "Sb", "Al", "Al", "Al", "Sb", "Sb", "Al", "Al", "Al", "Al", "Sb", "Sb", "Sb", "Sb", "Al", "Al", "Al", "Al", "Sb", "Sb", "Sb", "Sb", "Al", "Al", "Al", "Al", "Sb", "Sb", "Sb", "Sb", "Al", "Al", "Al", "Al", "Sb", "Sb", "Sb", "Sb", "Al", "Al", "Al", "Al", "Sb", "Sb", "Sb", "Sb", "Al", "Al", "Al", "Al", "Sb", "Sb", "Sb", "Sb", "Al", "Sb", "Sb", "Sb", "Sb", "Al", "Al", "Al", "Sb", "Al", "Al", "Al", "Al", "Sb", "Sb", "Sb", "Al", "Sb", "Sb", "Sb", "Sb", "Tl", "Tl", "Tl", "Tl", "Tl", "Tl", "Tl", "Tl", "Tl", "Tl", "Tl", "Tl", "Tl", "Tl", "Tl", "Tl", "Tl", "Tl", "Tl", "Tl", "Tl", "Tl", "Tl", "Tl", "Tl", "Tl", "Tl", "Tl", "Tl", "Tl", "Tl", "Tl", "Tl", "Tl", "Tl"], "cartesian_positions_angstrom": [[0.082, 1.097, -18.428], [-5.192, 7.3, -18.414], [5.158, 7.295, -18.33], [-1.739, 7.4, -18.188], [1.65, 7.368, -18.207], [0.019, 4.446, -17.387], [3.29, 4.516, -17.386], [-3.27, 4.585, -17.343], [2.088, 10.548, -16.911], [-2.078, 10.622, -17.016], [1.911, 1.357, -15.661], [6.99, 7.644, -15.782], [3.348, 7.745, -15.159], [-3.303, 7.804, -15.127], [0.023, 8.266, -14.753], [-0.02, 11.573, -14.665], [4.491, 4.75, -14.33], [-4.503, 4.754, -14.315], [-0.003, 4.76, -14.227], [2.262, 3.439, -13.791], [-2.266, 3.418, -13.839], [-0.002, 0.103, -12.098], [-2.137, 7.745, -12.104], [2.149, 7.747, -12.117], [4.306, 6.159, -12.019], [-4.304, 6.172, -12.009], [0.008, 6.164, -11.892], [-6.496, 7.744, -11.893], [6.491, 7.744, -11.916], [0.001, 10.838, -9.938], [-2.173, 9.267, -9.902], [2.175, 9.265, -9.909], [4.387, 4.636, -9.821], [-4.385, 4.635, -9.822], [0.0, 4.593, -9.757], [2.209, 3.105, -9.724], [-2.208, 3.1, -9.739], [0.0, 12.327, -7.683], [-2.179, 7.75, -7.676], [2.18, 7.75, -7.679], [4.356, 6.186, -7.643], [-4.353, 6.185, -7.643], [-0.0, 6.202, -7.627], [-6.555, 7.691, -7.604], [6.557, 7.694, -7.61], [-2.185, 9.27, -5.463], [2.185, 3.09, -5.463], [2.185, 9.27, -5.463], [-2.185, 3.09, -5.463], [-4.37, 4.635, -5.463], [0.0, 10.816, -5.463], [0.0, 4.635, -5.463], [4.37, 4.635, -5.463], [0.0, 0.0, -3.278], [4.37, 6.18, -3.278], [-4.37, 6.18, -3.278], [0.0, 6.18, -3.278], [-2.185, 7.725, -3.278], [-6.555, 7.725, -3.278], [2.185, 7.725, -3.278], [6.555, 7.725, -3.278], [2.185, 3.09, -1.092], [-2.185, 3.09, -1.092], [-2.185, 9.27, -1.092], [2.185, 9.27, -1.092], [0.0, 10.816, -1.092], [4.37, 4.635, -1.092], [-4.37, 4.635, -1.092], [0.0, 4.635, -1.092], [4.37, 6.18, 1.092], [0.0, 6.18, 1.092], [0.0, 0.0, 1.092], [-4.37, 6.18, 1.092], [-6.555, 7.725, 1.092], [6.555, 7.725, 1.092], [-2.185, 7.725, 1.092], [2.185, 7.725, 1.092], [-2.185, 3.09, 3.278], [2.185, 9.27, 3.278], [2.185, 3.09, 3.278], [-2.185, 9.27, 3.278], [4.37, 4.635, 3.278], [0.0, 4.635, 3.278], [0.0, 10.816, 3.278], [-4.37, 4.635, 3.278], [0.0, 6.18, 5.463], [-4.37, 6.18, 5.463], [4.37, 6.18, 5.463], [0.0, 0.0, 5.463], [6.555, 7.725, 5.463], [2.185, 7.725, 5.463], [-6.555, 7.725, 5.463], [-2.185, 7.725, 5.463], [-2.187, 9.394, 7.501], [4.325, 4.63, 7.62], [0.048, 10.8, 7.612], [-4.352, 4.62, 7.669], [-0.013, 4.621, 7.669], [2.166, 3.054, 7.689], [2.212, 9.234, 7.692], [-2.182, 3.046, 7.714], [-2.182, 7.872, 9.623], [-4.339, 6.29, 9.772], [-0.021, 6.294, 9.773], [4.362, 6.121, 9.825], [0.023, 12.3, 9.804], [6.565, 7.671, 9.92], [2.147, 1.562, 9.921], [2.234, 7.742, 9.931], [-2.187, 9.648, 11.602], [-3.604, 5.107, 12.125], [-0.728, 5.136, 12.138], [4.259, 4.679, 12.136], [0.101, 10.869, 12.122], [4.799, 8.121, 12.707], [-0.427, 1.953, 12.672], [1.32, 8.054, 12.918], [-5.739, 8.056, 12.914], [-2.208, 7.591, 13.542], [6.524, 5.511, 14.388], [2.918, 5.446, 15.004], [-7.403, 5.38, 15.03], [-4.06, 5.411, 15.278], [-0.435, 5.275, 15.334], [-2.157, 2.505, 15.812], [1.396, 2.537, 15.982], [3.044, 8.664, 15.852], [-0.49, 8.852, 16.073], [-3.931, 8.972, 16.096], [-5.689, 6.601, 17.977], [-0.47, 0.339, 17.756], [-2.188, 6.577, 18.008], [1.31, 6.561, 18.064], [4.852, 6.482, 17.717], [3.038, 3.856, 18.792], [-0.409, 3.772, 18.71], [-2.147, 9.978, 18.716], [1.41, 9.99, 18.583], [-3.85, 3.771, 18.524], [-3.924, 7.792, 20.696], [1.293, 1.596, 20.66], [-0.398, 7.815, 20.676], [3.202, 7.788, 20.53], [-2.119, 1.534, 20.571], [4.862, 5.082, 21.485], [1.389, 5.145, 21.595], [-0.386, 11.209, 21.356], [-5.585, 5.033, 21.239], [-2.085, 5.056, 21.385]]}}, {"contact_face": "(0001)", "contact_strains_percent": [1.0, -1.1], "area_angstrom2": 108.0, "formula": "Al47Sb50Tl59", "electron_barrier_eV": 1.06, "hole_barrier_eV": 0.51, "interface_energy_J_per_m2": 0.61, "rough_electron_barriers_at_the_semiconductors_upper_and_lower_faces_from_the_field_in_its_middle_eV": [1.12, 1.01], "k_mesh": [4, 2, 1], "largest_force_eV_per_angstrom": 0.05, "relaxation_settled": true, "thickest_mixed_layer_angstrom": 1.9, "contact_atoms": 59, "contact_atoms_over_3.6_angstrom_from_the_semiconductors": 37, "structure_from_the_learned_potential": {"lattice_angstrom": [[0.0, 6.18, 0.0], [-17.48, 0.0, 0.0], [-7.275, 1.2, 43.461]], "species": ["Tl", "Tl", "Tl", "Tl", "Tl", "Tl", "Tl", "Tl", "Tl", "Tl", "Tl", "Tl", "Tl", "Tl", "Tl", "Tl", "Tl", "Tl", "Sb", "Tl", "Tl", "Sb", "Sb", "Al", "Sb", "Al", "Al", "Sb", "Al", "Sb", "Sb", "Al", "Al", "Sb", "Sb", "Al", "Al", "Al", "Sb", "Al", "Sb", "Al", "Al", "Sb", "Sb", "Al", "Al", "Al", "Al", "Sb", "Sb", "Sb", "Sb", "Al", "Al", "Al", "Al", "Sb", "Sb", "Sb", "Sb", "Al", "Al", "Al", "Al", "Sb", "Sb", "Sb", "Sb", "Al", "Al", "Al", "Al", "Sb", "Sb", "Sb", "Sb", "Al", "Al", "Al", "Al", "Sb", "Sb", "Sb", "Sb", "Al", "Al", "Al", "Al", "Sb", "Sb", "Sb", "Sb", "Al", "Al", "Sb", "Al", "Al", "Sb", "Sb", "Sb", "Sb", "Al", "Al", "Sb", "Sb", "Sb", "Al", "Al", "Al", "Al", "Al", "Sb", "Sb", "Sb", "Sb", "Tl", "Tl", "Tl", "Tl", "Tl", "Sb", "Tl", "Tl", "Tl", "Tl", "Tl", "Tl", "Tl", "Tl", "Tl", "Tl", "Tl", "Tl", "Tl", "Tl", "Tl", "Tl", "Tl", "Tl", "Tl", "Tl", "Tl", "Tl", "Tl", "Tl", "Tl", "Tl", "Tl", "Tl", "Tl", "Tl", "Tl", "Tl", "Tl", "Tl"], "cartesian_positions_angstrom": [[-2.973, 6.035, -18.068], [-8.018, 3.32, -17.836], [-14.925, 3.022, -17.875], [-1.042, 2.999, -17.989], [-13.515, 6.11, -17.672], [-4.47, 3.054, -17.747], [-6.69, 0.179, -17.775], [-11.528, 3.159, -17.428], [-16.951, 5.942, -17.519], [-10.113, 6.141, -17.429], [-2.136, 1.41, -15.24], [-9.277, 2.042, -14.971], [-16.441, 2.142, -15.063], [-5.052, 6.138, -15.022], [-12.983, 1.735, -14.816], [-5.973, 3.001, -14.86], [-8.269, 5.163, -14.664], [-14.496, 4.857, -14.56], [-0.284, 5.022, -14.481], [-11.28, 4.557, -13.743], [-3.039, 4.081, -13.504], [-15.259, 1.629, -12.13], [-6.543, 1.614, -12.104], [-17.428, 6.217, -12.071], [-10.923, 1.681, -12.066], [-8.756, 0.073, -12.028], [-13.092, 0.038, -11.999], [-2.167, 1.57, -11.923], [-4.356, 0.057, -11.896], [-8.738, 4.643, -9.879], [0.011, 4.648, -9.882], [-15.295, 3.085, -9.877], [-6.563, 3.076, -9.856], [-13.111, 4.638, -9.837], [-4.379, 4.606, -9.789], [-10.926, 3.109, -9.805], [-2.169, 3.102, -9.752], [-17.455, 6.163, -7.665], [-15.292, 1.559, -7.668], [-8.738, 6.166, -7.66], [-6.567, 1.549, -7.657], [-4.38, 6.195, -7.63], [-13.117, 6.188, -7.645], [-10.918, 1.535, -7.647], [-2.167, 1.519, -7.616], [-10.925, 3.09, -5.463], [-6.555, 3.09, -5.463], [-2.185, 3.09, -5.463], [-15.295, 3.09, -5.463], [-13.11, 4.635, -5.463], [-8.74, 4.635, -5.463], [-4.37, 4.635, -5.463], [0.0, 4.635, -5.463], [-8.74, 0.0, -3.278], [-4.37, 0.0, -3.278], [0.0, 0.0, -3.278], [-13.11, 0.0, -3.278], [-10.925, 1.545, -3.278], [-6.555, 1.545, -3.278], [-2.185, 1.545, -3.278], [-15.295, 1.545, -3.278], [-6.555, 3.09, -1.092], [-2.185, 3.09, -1.092], [-15.295, 3.09, -1.092], [-10.925, 3.09, -1.092], [-8.74, 4.635, -1.092], [-4.37, 4.635, -1.092], [0.0, 4.635, -1.092], [-13.11, 4.635, -1.092], [-4.37, 0.0, 1.092], [0.0, 0.0, 1.092], [-13.11, 0.0, 1.092], [-8.74, 0.0, 1.092], [-6.555, 1.545, 1.092], [-2.185, 1.545, 1.092], [-15.295, 1.545, 1.092], [-10.925, 1.545, 1.092], [-2.185, 3.09, 3.278], [-15.295, 3.09, 3.278], [-10.925, 3.09, 3.278], [-6.555, 3.09, 3.278], [-4.37, 4.635, 3.278], [0.0, 4.635, 3.278], [-13.11, 4.635, 3.278], [-8.74, 4.635, 3.278], [0.0, 0.0, 5.463], [-13.11, 0.0, 5.463], [-8.74, 0.0, 5.463], [-4.37, 0.0, 5.463], [-2.185, 1.545, 5.463], [-15.295, 1.545, 5.463], [-10.925, 1.545, 5.463], [-6.555, 1.545, 5.463], [-15.295, 3.107, 7.64], [-2.195, 3.1, 7.629], [-0.005, 4.639, 7.644], [-10.938, 3.089, 7.643], [-6.556, 3.094, 7.641], [-13.109, 4.65, 7.66], [-8.754, 4.619, 7.656], [-4.368, 4.635, 7.667], [-6.557, 1.496, 9.773], [-0.02, 0.039, 9.798], [-13.124, 0.035, 9.837], [-15.311, 1.578, 9.842], [-2.229, 1.546, 9.812], [-10.912, 1.545, 9.842], [-8.731, 6.158, 9.841], [-4.397, 6.138, 9.886], [-2.156, 3.267, 11.843], [-10.922, 3.199, 11.94], [-15.328, 3.18, 11.988], [-13.133, 4.743, 12.07], [-17.459, 4.801, 12.048], [-8.777, 4.822, 12.18], [-4.324, 4.814, 12.242], [-6.542, 2.661, 12.464], [-0.962, 1.187, 13.726], [-12.47, 1.417, 13.92], [-9.073, 1.458, 14.031], [-4.232, 1.331, 14.271], [-15.58, 2.023, 14.438], [-14.914, 5.167, 14.791], [-10.929, 4.665, 14.678], [-2.115, 4.395, 14.704], [-6.683, 5.089, 14.704], [-17.238, 3.24, 17.076], [-13.728, 3.032, 17.155], [-6.784, 2.568, 16.905], [-1.459, 0.302, 17.138], [-12.252, 0.028, 17.251], [-8.707, 5.836, 17.32], [-10.168, 2.72, 17.229], [-4.833, 5.899, 17.408], [-3.415, 2.938, 17.412], [-15.697, 0.108, 17.807], [-8.346, 3.942, 19.983], [-6.771, 0.952, 19.922], [-11.86, 4.134, 19.943], [-10.276, 0.938, 20.102], [-15.428, 4.054, 20.194], [-13.681, 1.121, 20.194], [-1.487, 4.366, 19.99], [-17.481, 1.341, 20.285], [-5.006, 4.03, 20.203], [-3.326, 1.034, 20.199], [-8.454, -0.093, 22.693], [-6.624, 2.889, 22.91], [-12.096, -0.052, 22.865], [-10.167, 3.077, 22.718], [-15.592, 0.063, 22.791], [-13.595, 3.133, 22.885], [-1.525, -0.114, 23.068], [-17.128, 3.071, 23.176], [-5.022, -0.081, 22.864], [-3.022, 3.001, 22.915]]}, "structure_relaxed_in_r2scan": {"lattice_angstrom": [[0.0, 6.18, 0.0], [-17.48, 0.0, 0.0], [-7.34, 1.115, 43.319]], "species": ["Tl", "Tl", "Tl", "Tl", "Tl", "Tl", "Tl", "Tl", "Tl", "Tl", "Tl", "Tl", "Tl", "Tl", "Tl", "Tl", "Tl", "Tl", "Sb", "Tl", "Tl", "Sb", "Sb", "Al", "Sb", "Al", "Al", "Sb", "Al", "Sb", "Sb", "Al", "Al", "Sb", "Sb", "Al", "Al", "Al", "Sb", "Al", "Sb", "Al", "Al", "Sb", "Sb", "Al", "Al", "Al", "Al", "Sb", "Sb", "Sb", "Sb", "Al", "Al", "Al", "Al", "Sb", "Sb", "Sb", "Sb", "Al", "Al", "Al", "Al", "Sb", "Sb", "Sb", "Sb", "Al", "Al", "Al", "Al", "Sb", "Sb", "Sb", "Sb", "Al", "Al", "Al", "Al", "Sb", "Sb", "Sb", "Sb", "Al", "Al", "Al", "Al", "Sb", "Sb", "Sb", "Sb", "Al", "Al", "Sb", "Al", "Al", "Sb", "Sb", "Sb", "Sb", "Al", "Al", "Sb", "Sb", "Sb", "Al", "Al", "Al", "Al", "Al", "Sb", "Sb", "Sb", "Sb", "Tl", "Tl", "Tl", "Tl", "Tl", "Sb", "Tl", "Tl", "Tl", "Tl", "Tl", "Tl", "Tl", "Tl", "Tl", "Tl", "Tl", "Tl", "Tl", "Tl", "Tl", "Tl", "Tl", "Tl", "Tl", "Tl", "Tl", "Tl", "Tl", "Tl", "Tl", "Tl", "Tl", "Tl", "Tl", "Tl", "Tl", "Tl", "Tl", "Tl"], "cartesian_positions_angstrom": [[-2.957, 6.151, -18.163], [-8.035, 3.432, -17.857], [-15.016, 3.091, -17.854], [-1.058, 3.089, -17.941], [-13.444, 6.216, -17.858], [-4.542, 3.182, -17.76], [-6.726, 0.351, -17.826], [-11.65, 3.228, -17.652], [-16.971, 6.086, -17.441], [-10.079, 6.212, -17.514], [-2.076, 1.447, -15.221], [-9.486, 2.166, -15.144], [-16.415, 2.182, -15.005], [-4.879, 6.118, -15.293], [-12.902, 1.765, -14.929], [-6.101, 2.96, -14.86], [-8.178, 5.309, -14.778], [-14.428, 4.898, -14.745], [-0.282, 4.988, -14.504], [-11.167, 4.543, -13.55], [-3.074, 4.123, -13.507], [-15.27, 1.597, -12.111], [-6.554, 1.496, -12.143], [-17.421, 6.168, -12.073], [-10.942, 1.691, -12.054], [-8.818, 0.02, -12.036], [-13.086, 0.048, -11.953], [-2.157, 1.56, -11.95], [-4.329, 0.046, -11.826], [-8.736, 4.614, -9.865], [0.011, 4.62, -9.868], [-15.298, 3.049, -9.859], [-6.578, 3.013, -9.883], [-13.124, 4.618, -9.814], [-4.391, 4.557, -9.766], [-10.933, 3.091, -9.774], [-2.162, 3.072, -9.755], [-17.462, 6.156, -7.665], [-15.298, 1.546, -7.648], [-8.731, 6.155, -7.659], [-6.568, 1.538, -7.653], [-4.387, 6.179, -7.63], [-13.122, 6.182, -7.639], [-10.919, 1.517, -7.631], [-2.176, 1.505, -7.614], [-10.925, 3.09, -5.463], [-6.555, 3.09, -5.463], [-2.185, 3.09, -5.463], [-15.295, 3.09, -5.463], [-13.11, 4.635, -5.463], [-8.74, 4.635, -5.463], [-4.37, 4.635, -5.463], [0.0, 4.635, -5.463], [-8.74, 0.0, -3.278], [-4.37, 0.0, -3.278], [0.0, 0.0, -3.278], [-13.11, 0.0, -3.278], [-10.925, 1.545, -3.278], [-6.555, 1.545, -3.278], [-2.185, 1.545, -3.278], [-15.295, 1.545, -3.278], [-6.555, 3.09, -1.092], [-2.185, 3.09, -1.092], [-15.295, 3.09, -1.092], [-10.925, 3.09, -1.092], [-8.74, 4.635, -1.092], [-4.37, 4.635, -1.092], [0.0, 4.635, -1.092], [-13.11, 4.635, -1.092], [-4.37, 0.0, 1.092], [0.0, 0.0, 1.092], [-13.11, 0.0, 1.092], [-8.74, 0.0, 1.092], [-6.555, 1.545, 1.092], [-2.185, 1.545, 1.092], [-15.295, 1.545, 1.092], [-10.925, 1.545, 1.092], [-2.185, 3.09, 3.278], [-15.295, 3.09, 3.278], [-10.925, 3.09, 3.278], [-6.555, 3.09, 3.278], [-4.37, 4.635, 3.278], [0.0, 4.635, 3.278], [-13.11, 4.635, 3.278], [-8.74, 4.635, 3.278], [0.0, 0.0, 5.463], [-13.11, 0.0, 5.463], [-8.74, 0.0, 5.463], [-4.37, 0.0, 5.463], [-2.185, 1.545, 5.463], [-15.295, 1.545, 5.463], [-10.925, 1.545, 5.463], [-6.555, 1.545, 5.463], [-15.311, 3.098, 7.652], [-2.197, 3.105, 7.634], [-0.012, 4.645, 7.652], [-10.934, 3.112, 7.625], [-6.559, 3.088, 7.656], [-13.124, 4.642, 7.648], [-8.746, 4.632, 7.66], [-4.378, 4.638, 7.663], [-6.569, 1.517, 9.812], [-0.033, 0.014, 9.836], [-13.126, 0.028, 9.817], [-15.323, 1.561, 9.847], [-2.22, 1.561, 9.813], [-10.924, 1.552, 9.793], [-8.743, 6.168, 9.859], [-4.394, 6.162, 9.876], [-2.173, 3.144, 11.983], [-10.954, 3.174, 11.917], [-15.331, 3.154, 12.008], [-13.139, 4.73, 12.053], [-17.492, 4.758, 12.099], [-8.848, 4.845, 12.216], [-4.307, 4.821, 12.222], [-6.564, 2.661, 12.537], [-0.834, 1.134, 13.854], [-12.437, 1.249, 13.737], [-9.155, 1.401, 14.085], [-4.066, 1.303, 14.166], [-15.364, 1.963, 14.442], [-15.186, 5.114, 14.723], [-10.984, 4.571, 14.76], [-2.24, 4.378, 14.806], [-6.645, 5.104, 14.624], [-17.216, 3.183, 17.081], [-13.798, 3.047, 17.06], [-6.699, 2.543, 17.027], [-1.508, 0.334, 17.107], [-12.284, 0.056, 17.191], [-8.62, 5.784, 17.415], [-10.134, 2.673, 17.352], [-4.851, 5.888, 17.426], [-3.324, 2.969, 17.592], [-15.708, 0.057, 17.709], [-8.357, 4.0, 20.081], [-6.749, 1.029, 19.986], [-11.904, 4.229, 19.822], [-10.207, 0.988, 20.088], [-15.461, 4.169, 20.186], [-13.706, 1.166, 20.063], [-1.421, 4.449, 19.91], [-17.393, 1.356, 20.236], [-4.993, 4.148, 20.221], [-3.305, 1.084, 20.178], [-8.394, -0.13, 22.662], [-6.632, 2.834, 22.823], [-12.084, -0.09, 22.709], [-10.177, 3.054, 22.626], [-15.5, 0.022, 22.707], [-13.576, 3.076, 22.682], [-1.467, -0.049, 22.891], [-17.107, 3.048, 23.075], [-4.991, -0.135, 22.858], [-3.03, 3.037, 22.782]]}}], "notes_on_the_results": {"notes": ["in cell 1 the two interfaces together are rich in the semiconductor's anions, as the search could choose among a face's endings and add atoms; a real contact with fewer to draw on could have another barrier", "the chemical potentials given are in the middle of the range that the two crystals allow; the search could add or remove atoms at those, as if from a reservoir, and the interface energy includes what that gained; had the two crystals been their only source, with pure elements left over, the same cells would give about 0.7 J/m², or less if those elements reacted in turn", "in 1 of its 2 cells the two crystals have mixed, so the interface isn't abrupt: the barrier there is that of the mixed layer found, and not of the contact's own crystal and face, and the interface energy includes the heat of that reaction, as far as this thin cell and short search let it go"]}, "run_times": ["structure search with the learned potential PET-MAD, 2 runs (149 to 156 atoms): 651 to 681 s each on 16 vCPUs (AMD EPYC).", "r²SCAN relaxation in our DFT code, 2 runs (149 to 156 atoms): 369 to 374 s each on 16 vCPUs (AMD EPYC).", "r²SCAN single point in our DFT code (149 atoms): 425 s on 60 vCPUs (AMD EPYC).", "r²SCAN single point in our DFT code (156 atoms): 97 s on 60 vCPUs (AMD EPYC)."]}